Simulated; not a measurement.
{"conductor": "Ir (fcc)", "boundary": "Σ5 (210)[001] symmetric tilt boundary", "disorientation_deg": 36.9, "guest": "O", "series": ["The resistance that guests add to the Σ5 (210)[001] symmetric tilt boundary of Ir (fcc)", "The resistance that O adds to conductors' grain boundaries"], "method": "Landauer transmission at zero bias between two semi-infinite perfect crystals, from plane-wave PAW DFT in our DFT code, in r²SCAN, PBEsol, LAK (the meta-GGA of Lebeda, Aschebrock and Kümmel) and PBEsol+SOC (with spin–orbit coupling), all on one structure. The junction's potential comes from a slab of 56 atoms, with about 15 Å or more of each crystal, k-points that span 38 Å or more, a Gaussian smearing of 0.1 eV and no search for lower electronic states. The program then solved that slab again with Fermi–Dirac occupations at 300 K, on k-points that it chose for an error of 1% in the resistance (612 inequivalent ones in r²SCAN, where the table of runs counts the first run's). Each crystal's potential comes from a bulk run of its own. The plane waves fade out smoothly around 570 eV in r²SCAN, 510 eV in PBEsol, 570 eV in LAK and 510 eV in PBEsol+SOC. The conductance per area, G, is averaged over the electrons' energies at 300 K, with the atoms at rest, and is summed over 903 inequivalent k-points in r²SCAN, which the program refined. With G₁ and G₂ the perfect crystals' ballistic conductances, the specific resistance is 1/G − (1/G₁ + 1/G₂)/2, a formula that takes the arriving electrons' directions to be randomised. 1 fΩ m² is 10⁻¹⁵ Ω m². Those sizes and methods are of the cell with 6.05 guests per nm². The clean boundary has the same cutoffs, in its own repeat.", "structure_found_by": "The clean boundary is flat, ordered and at 0 K. 5,099 trials on interatomic potentials, ranked by the learned potential PET-MAD, proposed its forms. r²SCAN relaxed the best in a periodic bicrystal, whose boundaries are about 13 Å apart, and this is the lowest that ended soundly, or the simplest that ties with it. It was then set between two perfect crystals at r²SCAN's lattice, which were held at the offset of that bicrystal's grains, and r²SCAN relaxed the 18 Å between them again, in a slab with about 7 Å or more of each. At 1.21 guests per nm², a learned potential proposed the guest's sites, r²SCAN relaxed 6 of them, and the lowest sound one was taken. Each denser cell starts from that site in a smaller repeat, with no new search, so it needn't be the lowest form at its coverage, and whether it would form wasn't calculated. Every cell was relaxed as a bicrystal with guests at one of its two boundaries, whose grains could part and slide, and then between perfect crystals as the clean one was. The guests are an ordered array, and not a random one. The dilute guest had no moment over 0.1 μB, so no cell has spin.", "tests": "On 15 ordered grain boundaries in 11 conductors, 25 Å of each crystal in the slab changed the resistance by at most 0.5%. Relaxing a region about 10 Å thicker around each of those boundaries changed its resistance by at most 2%. As a second code, SIESTA with TBtrans repeated 200 of our smaller ordered boundaries in PBEsol, on the same structures and by the same formula. Of those, 95 had a guest, and 183 were drawn at random. It gave no result on 2 more. Our DFT code's whole resistance differed from SIESTA's by a median 1.3%, and by at most 20%. In seven null tests, in which the guest was the host's own atom in a shaken supercell, the resistance came within 1.5% of the clean boundary's, and our margin for a real change is twice that. Without the refined run, what the guests add in the main method moved by a median 0.2% of the clean boundary's resistance, and by at most 3%, in 51 cells of 19 cases. A null test at copper's coherent twin was then 3.6% off, so without that run the margin is 7% at a boundary that reflects under a tenth.", "lab_check": "We found no usable measurement of what a known amount of an impurity adds to a boundary's resistance. On elemental metals' clean boundaries this method missed its lab check, as in earlier studies, since real polycrystals resisted up to several times as much.", "the_dilute_site": {"about": "In r²SCAN, PBEsol and RPBE, on r²SCAN's structures, scaled to each method's lattice, at a fixed length and at 0 K. A negative energy favours the boundary over the guest's lowest site in the bulk. In 20 tests, twice the area moved such an energy by about 0.04 eV on average (3 to 6% of the mean size), and by 0.2 eV at most. The lab check above isn't of these energies.", "sort": "an added atom", "distance_from_the_boundary's_plane_A": 0.29, "segregation_energy_eV": {"r²SCAN": -1.36, "PBEsol": -1.55, "RPBE": -1.24}}, "by_coverage": [{"guests_per_nm2": 1.21, "guests'_spacing_along_their_rows_and_between_those_A": [8.6, 9.6], "doubts": ["Some of these results are doubtful; see the notes after them."], "results": {"r²SCAN": {"specific_resistance_fOhm_m2": 0.53, "conductance_per_fOhm_m2": 0.9829, "perfect_crystal's_ballistic_conductance_per_fOhm_m2": 2.05, "percent_of_channels_reflected": 52.1, "program's_estimate_of_the_k_sum's_error_in_the_conductance_percent": 0.8}, "PBEsol": {"specific_resistance_fOhm_m2": 0.516, "conductance_per_fOhm_m2": 0.9992, "perfect_crystal's_ballistic_conductance_per_fOhm_m2": 2.06, "percent_of_channels_reflected": 51.6, "program's_estimate_of_the_k_sum's_error_in_the_conductance_percent": 0.8}, "LAK": {"specific_resistance_fOhm_m2": 0.565, "conductance_per_fOhm_m2": 0.9433, "perfect_crystal's_ballistic_conductance_per_fOhm_m2": 2.02, "percent_of_channels_reflected": 53.3, "program's_estimate_of_the_k_sum's_error_in_the_conductance_percent": 0.9}, "PBEsol+SOC": {"specific_resistance_fOhm_m2": 0.564, "conductance_per_fOhm_m2": 0.9295, "perfect_crystal's_ballistic_conductance_per_fOhm_m2": 1.95, "percent_of_channels_reflected": 52.5, "program's_estimate_of_the_k_sum's_error_in_the_conductance_percent": 0.9}}, "clean_boundary's_specific_resistance_fOhm_m2": {"r²SCAN": 0.458, "PBEsol": 0.451, "LAK": 0.487, "PBEsol+SOC": 0.499}, "added_resistance_fOhm_m2": {"r²SCAN": 0.072, "PBEsol": 0.066, "LAK": 0.078, "PBEsol+SOC": 0.066}, "added_as_percent_of_the_clean": {"r²SCAN": 16, "PBEsol": 15, "LAK": 16, "PBEsol+SOC": 13}, "agreement": "All 4 methods with a value have it raise the resistance, by 13% to 16%.", "in_r²SCAN": {"guest's_neighbours_within_1.25_times_its_shortest_bonds_A": {"Ir": [2.02, 2.03, 2.08, 2.32]}, "widening_over_the_clean_boundary_A": 0.05, "grains'_slide_from_the_start_A": 0.12, "largest_change_in_a_distance_under_3.5_A_from_the_start_A": 0.08, "guest's_Bader_charge_e": -0.92}, "notes_on_the_results": {"doubts": ["In r²SCAN and PBEsol and LAK and PBEsol+SOC this cell or the clean one lacks the second, refined self-consistent run, so their difference is less sure."]}}, {"guests_per_nm2": 3.03, "guests'_spacing_along_their_rows_and_between_those_A": [4.7, 7.0], "doubts": ["Some of these results are doubtful; see the notes after them."], "results": {"r²SCAN": {"specific_resistance_fOhm_m2": 0.67, "conductance_per_fOhm_m2": 0.8638, "perfect_crystal's_ballistic_conductance_per_fOhm_m2": 2.05, "percent_of_channels_reflected": 57.8, "program's_estimate_of_the_k_sum's_error_in_the_conductance_percent": 0.8}, "PBEsol": {"specific_resistance_fOhm_m2": 0.646, "conductance_per_fOhm_m2": 0.8846, "perfect_crystal's_ballistic_conductance_per_fOhm_m2": 2.06, "percent_of_channels_reflected": 57.1, "program's_estimate_of_the_k_sum's_error_in_the_conductance_percent": 0.8}, "LAK": {"specific_resistance_fOhm_m2": 0.714, "conductance_per_fOhm_m2": 0.8266, "perfect_crystal's_ballistic_conductance_per_fOhm_m2": 2.02, "percent_of_channels_reflected": 59.0, "program's_estimate_of_the_k_sum's_error_in_the_conductance_percent": 0.8}, "PBEsol+SOC": {"specific_resistance_fOhm_m2": 0.697, "conductance_per_fOhm_m2": 0.828, "perfect_crystal's_ballistic_conductance_per_fOhm_m2": 1.96, "percent_of_channels_reflected": 57.7, "program's_estimate_of_the_k_sum's_error_in_the_conductance_percent": 0.8}}, "clean_boundary's_specific_resistance_fOhm_m2": {"r²SCAN": 0.458, "PBEsol": 0.451, "LAK": 0.487, "PBEsol+SOC": 0.499}, "added_resistance_fOhm_m2": {"r²SCAN": 0.212, "PBEsol": 0.195, "LAK": 0.227, "PBEsol+SOC": 0.198}, "added_as_percent_of_the_clean": {"r²SCAN": 46, "PBEsol": 43, "LAK": 47, "PBEsol+SOC": 40}, "agreement": "All 4 methods with a value have it raise the resistance, by 40% to 47%.", "in_r²SCAN": {"guest's_neighbours_within_1.25_times_its_shortest_bonds_A": {"Ir": [1.96, 1.98, 2.03]}, "widening_over_the_clean_boundary_A": 0.2, "grains'_slide_from_the_start_A": 0.53, "largest_change_in_a_distance_under_3.5_A_from_the_start_A": 0.63, "guest's_Bader_charge_e": -0.89}, "notes_on_the_results": {"doubts": ["From its start at the searched site the grains slid by 0.5 Å, and neighbours' distances changed by up to 0.6 Å. So the boundary has changed its form, and the added resistance includes that.", "In PBEsol+SOC this cell or the clean one lacks the second, refined self-consistent run, so their difference is less sure."]}}, {"guests_per_nm2": 6.05, "guests'_spacing_along_their_rows_and_between_those_A": [3.8, 4.3], "doubts": ["Some of these results are doubtful; see the notes after them."], "results": {"r²SCAN": {"specific_resistance_fOhm_m2": 0.677, "conductance_per_fOhm_m2": 0.8585, "perfect_crystal's_ballistic_conductance_per_fOhm_m2": 2.05, "percent_of_channels_reflected": 58.1, "program's_estimate_of_the_k_sum's_error_in_the_conductance_percent": 0.8}, "PBEsol": {"specific_resistance_fOhm_m2": 0.651, "conductance_per_fOhm_m2": 0.8813, "perfect_crystal's_ballistic_conductance_per_fOhm_m2": 2.07, "percent_of_channels_reflected": 57.3, "program's_estimate_of_the_k_sum's_error_in_the_conductance_percent": 0.7}, "LAK": {"specific_resistance_fOhm_m2": 0.72, "conductance_per_fOhm_m2": 0.823, "perfect_crystal's_ballistic_conductance_per_fOhm_m2": 2.02, "percent_of_channels_reflected": 59.3, "program's_estimate_of_the_k_sum's_error_in_the_conductance_percent": 0.8}, "PBEsol+SOC": {"specific_resistance_fOhm_m2": 0.701, "conductance_per_fOhm_m2": 0.8251, "perfect_crystal's_ballistic_conductance_per_fOhm_m2": 1.96, "percent_of_channels_reflected": 57.8, "program's_estimate_of_the_k_sum's_error_in_the_conductance_percent": 0.8}}, "clean_boundary's_specific_resistance_fOhm_m2": {"r²SCAN": 0.458, "PBEsol": 0.451, "LAK": 0.487, "PBEsol+SOC": 0.499}, "added_resistance_fOhm_m2": {"r²SCAN": 0.219, "PBEsol": 0.2, "LAK": 0.233, "PBEsol+SOC": 0.202}, "added_as_percent_of_the_clean": {"r²SCAN": 48, "PBEsol": 44, "LAK": 48, "PBEsol+SOC": 41}, "agreement": "All 4 methods with a value have it raise the resistance, by 41% to 48%.", "in_r²SCAN": {"guest's_neighbours_within_1.25_times_its_shortest_bonds_A": {"Ir": [1.96, 2.01, 2.07]}, "widening_over_the_clean_boundary_A": 0.36, "grains'_slide_from_the_start_A": 0.78, "largest_change_in_a_distance_under_3.5_A_from_the_start_A": 0.79, "guest's_Bader_charge_e": -0.89}, "notes_on_the_results": {"doubts": ["From its start at the searched site the grains slid by 0.8 Å, and neighbours' distances changed by up to 0.8 Å. So the boundary has changed its form, and the added resistance includes that.", "In the transmission's longer slab r²SCAN leaves a force of 0.11 eV/Å on a relaxed atom."]}}], "the_boundary": {"about": "In r²SCAN, for the clean boundary in the periodic bicrystal. A bond joins atoms within 3.28 Å. An atom is disturbed if its neighbours lie, as a root mean square, over a tenth of the shortest bond from their places in either grain.", "lattice_constants_A": [3.845, 3.845, 3.845], "energy_J_m2": 1.634, "excess_volume_A3_per_A2": 0.4, "repeat's_area_A2": 16.5, "the_boundary's_plane_is": "a mirror", "disturbed_atoms_per_nm2": 30.3, "net_bonds_missing_per_nm2": 18.2, "shortest_distances_A": {"bicrystal": {"Ir–Ir": 2.41}, "bulk": {"Ir–Ir": 2.72}}}, "structure_at_6.05_guests_per_nm2": {"guest's_place_among_the_atoms_between_counted_from_0": 10, "repeat_in_the_plane_A": [[3.845, 0.0, 0.0], [1.9225, 4.2988, 0.0]], "lower_crystal": {"fills_the_heights_below_A": 4.037, "vectors_A": [[-3.845, 0.0, 0.0], [-1.9225, -4.2988, 0.0], [-1.9225, -1.7195, 0.8598]], "atoms_A": [["Ir", 3.849, 1.356, 7.046]]}, "atoms_between_A": [["Ir", 3.845, 2.221, 4.463], ["Ir", 1.926, 0.496, 5.339], ["Ir", 1.929, 3.076, 6.184], ["Ir", 3.843, 1.36, 7.03], ["Ir", 3.853, 3.943, 7.908], ["Ir", 1.922, 2.226, 8.76], ["Ir", 3.829, 0.495, 9.628], ["Ir", 3.849, 3.077, 10.469], ["Ir", 1.986, 1.402, 11.323], ["Ir", 1.833, 3.804, 12.17], ["O", 0.794, 1.087, 12.911], ["Ir", 3.093, 2.107, 13.842], ["Ir", 4.996, 3.719, 14.724], ["Ir", 1.152, 1.2, 15.54], ["Ir", 3.078, 2.941, 16.399], ["Ir", 3.088, 0.348, 17.253], ["Ir", 1.155, 2.056, 18.102], ["Ir", 3.08, 3.78, 18.975], ["Ir", 3.081, 1.198, 19.841], ["Ir", 5.0, 2.91, 20.68], ["Ir", 1.158, 0.336, 21.552], ["Ir", 3.081, 2.062, 22.412]], "upper_crystal": {"fills_the_heights_above_A": 22.839, "vectors_A": [[3.845, 0.0, 0.0], [1.9225, 4.2988, 0.0], [1.9225, 1.7195, 0.8598]], "atoms_A": [["Ir", 1.157, 2.914, 20.689]]}}, "run_times": ["r²SCAN relaxation between two leads, in our DFT code, 2 runs (37 to 38 atoms): 56 to 171 s each on 16 vCPUs (AMD EPYC).", "r²SCAN relaxation of a bicrystal and its third vector, in our DFT code (151 atoms): 32 s on one H200.", "r²SCAN relaxation of a bicrystal and its third vector, in our DFT code (150 atoms): 14 s on one H100.", "r²SCAN relaxation between two leads, in our DFT code, 2 runs (75 to 186 atoms): 18 to 50 s each on one H200.", "transmission in our DFT code, with no result as it passed its time limit, 4 runs: 7,204 s each on one H200.", "r²SCAN transmission in our DFT code, in which at least one calculation stopped for want of memory: 905 s on 32 vCPUs (AMD EPYC).", "r²SCAN transmission in our DFT code, 3 runs (55 to 276 atoms): 196 to 497 s each on one H200.", "PBEsol transmission in our DFT code, in which at least one calculation stopped for want of memory (276 atoms): 859 s on 32 vCPUs (AMD EPYC).", "PBEsol transmission in our DFT code, 2 runs (111 to 276 atoms): 342 to 434 s each on one H200.", "LAK transmission in our DFT code, in which at least one calculation stopped for want of memory: 607 s on 32 vCPUs (AMD EPYC).", "LAK transmission in our DFT code, 3 runs (55 to 276 atoms): 198 to 497 s each on one H200.", "transmission in our DFT code, with no result as it ran out of memory, 2 runs: 124 to 130 s each on one H200.", "PBEsol+SOC transmission in our DFT code, in which at least one calculation stopped for want of memory, 3 runs: 4 to 831 s each on 32 vCPUs (AMD EPYC).", "PBEsol+SOC transmission in our DFT code (276 atoms): 6,462 s on one H100.", "PBEsol transmission in our DFT code, 2 runs (55 to 56 atoms): 8,530 to 18,249 s each on 32 vCPUs (AMD EPYC).", "PBEsol+SOC transmission in our DFT code, 3 runs (55 to 111 atoms): 374 to 4,630 s each on one H200.", "r²SCAN relaxation of a bicrystal and its third vector, in our DFT code, 4 runs (30 to 61 atoms): 53 to 246 s each on 16 vCPUs (AMD EPYC).", "r²SCAN transmission in our DFT code (56 atoms): 25,442 s on 32 vCPUs (AMD EPYC).", "LAK transmission in our DFT code (56 atoms): 26,857 s on 32 vCPUs (AMD EPYC)."]}